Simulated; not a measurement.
{"formula": "Ba4GeAs2P2", "space_group": "P-43n", "property": "random alloy", "of": {"alloy": "Ba4Ge(As1-xPx)4", "x": 0.5}, "method": {"name": "r²SCAN+rVV10 on a special quasirandom cell of 72 atoms, at 0 K and without the entropy of mixing; the gap is HSE06's without spin–orbit coupling, from that cell's highest filled level to its lowest empty one", "program": "The DFT code, and icet 4.0 for the arrangement", "known_error": "In our tests on 150 semiconductors to which it gave 1 to 4 eV, HSE06 missed the measured gap by 0.3 eV on average, and was up to about 1 eV too narrow in ionic ones."}, "notes": ["The gap is that of one small arrangement, whose outermost levels may lie on a few atoms, so it can differ in a larger cell.", "Neither end member was found to have moments, and the cell was calculated without spin.", "As is spread evenly over 2 kinds of site, though real atoms may prefer one."], "structure": {"cell": {"a": 13.249}, "sites": [["Ba", "8e", 0.1444, 0.1444, 0.1444], ["Ba", "24i", 0.0958, 0.3556, 0.868], ["Ge", "2a", 0, 0, 0], ["Ge", "6c", 0.25, 0.5, 0], [{"As": 0.5, "P": 0.5}, "8e", 0.3946, 0.3946, 0.3946], [{"As": 0.5, "P": 0.5}, "24i", 0.1043, 0.3498, 0.6133]], "relaxed_in": "r²SCAN+rVV10", "starting_structure": "one between the relaxed Ba4GeAs4 and Ba4GeP4, both begun in the structure of Ba4GeAs4, which is a measured one from the Crystallography Open Database"}, "values": {"band_gap_eV": 1.53, "mixing_energy_meV_per_atom": 1.9, "interaction_parameter_eV_per_shared_site": 0.017, "formation_energy_eV_per_atom": -1.179, "density_g_per_cm3": 4.76, "volume_Å3_per_atom": 32.3, "volume_above_vegards_law_percent": 0.0, "mean_nearest_neighbour_distances_Å": {"Ge–As": 2.49, "Ge–P": 2.37}}, "ground_state": {"method": "r²SCAN+rVV10", "program": "dft", "energy_above_hull_meV_per_atom": 2}, "notes_on_the_results": {"notes": ["The distances are means over each shared site's nearest atom.", "The structure is the supercell's average, in Ba4GeAs4's symmetry, and the atoms lie up to 0.09 Å from its sites. A learned potential took the relaxation's first steps, and DFT finished it.", "The formation energy is relative to bcc Ba, diamond Ge, grey As and black P (measured enthalpies usually start from red P or else from white P, which lies higher)."]}, "run_times": {"this_property": ["The learned potential PET-MAD, first guess at the structure, which DFT may not use, 2 runs (72 atoms): 12 to 16 s each on 4 vCPUs (Intel Xeon).", "r²SCAN+rVV10 single point (72 atoms, 4 k-points, spin-polarised): 2.1 min on 4 vCPUs (Intel Xeon 6975P-C).", "r²SCAN+rVV10 single point, 4 runs (72 atoms): from 15 s (4 k-points, spin-polarised) to 89 s (16 k-points) on 16 vCPUs, summing to 3.1 min.", "r²SCAN+rVV10 relaxation (72 atoms, 4 k-points, 5 steps): 2.0 min on 4 vCPUs (Intel Xeon Platinum 8488C).", "r²SCAN+rVV10 relaxation, 2 runs (72 atoms, 4 k-points): 21 s (5 steps) and 52 s (4 steps) on 16 vCPUs (Intel Xeon).", "r²SCAN+rVV10 single point with band energies (72 atoms, 4 k-points, bands at 21 k-points): 8 s on one H100 GPU.", "r²SCAN+rVV10 single point with band energies, 6 runs (72 atoms, 4 k-points): from 39 s (bands at 7 k-points) to 11 min (bands at 67 k-points) on 16 vCPUs, summing to 27 min.", "The learned potential PET-MAD, relaxations of the shaken end members, with the choice of their supercell (72 atoms): 46 s on 4 vCPUs (Intel Xeon).", "icet and the learned potential PET-MAD, search for a special quasirandom structure, and its relaxation to start DFT from (72 atoms): 53 s on 4 vCPUs (Intel Xeon).", "HSE06 single point with band energies (72 atoms, 2 k-points, bands at 3 k-points): 96 s on 32 vCPUs (AMD EPYC).", "Together these used 9.7 vCPU-hours and 8 s of an H100.", "Its runs, timed or not, include those on its pure end members."]}}